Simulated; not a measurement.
{"formula": "RbLi2Be2F7", "space_group": "P2_1/c", "property": "band gap under pressure", "method": {"name": "r²SCAN, from cells of slightly less and more volume with the shape and atoms relaxed, at 0 K", "program": "dft", "known_error": "In our tests of r²SCAN on nine mostly stiff crystals without moments, the gap's dE/d ln V was on average 1.0 eV from the measured one and its dE/dP 7 meV per GPa, though a soft crystal's error per GPa can be many times that."}, "notes": ["The remaining notes are on the crystal's structure and ground state.", "The gap of a halide in r²SCAN is typically 25 to 35% too narrow, by our tests."], "caution": "Some of these results are doubtful; see the notes after them.", "structure": {"cell": {"a": 12.227, "b": 4.906, "c": 9.965, "beta": 90.7}, "sites": [["Rb", "4e", 0.2495, 0.2351, 0.1423], ["Li", "4e", -0.0002, 0.196, 0.3447], ["Li", "4e", 0.498, 0.2114, 0.3537], ["Be", "4e", 0.1291, 0.6946, 0.4083], ["Be", "4e", 0.3638, 0.7361, 0.3945], ["F", "4e", 0.0351, 0.6696, 0.8262], ["F", "4e", 0.1242, 0.727, 0.0567], ["F", "4e", 0.1236, 0.1156, 0.8905], ["F", "4e", 0.2412, 0.6998, 0.8489], ["F", "4e", 0.3799, 0.0728, 0.8902], ["F", "4e", 0.3847, 0.6511, 0.0353], ["F", "4e", 0.4383, 0.6159, 0.7926]], "relaxed_in": "r²SCAN", "starting_structure": "a calculated one from the Materials Project"}, "values": {"gap_slope_with_pressure_meV_per_GPa": 159, "gap_slope_with_log_volume_eV": -4.55, "least_direct_gap_slope_with_log_volume_eV": -5.27, "hydrostatic_bulk_modulus_GPa": 28.6}, "ground_state": {"method": "r²SCAN", "program": "dft", "energy_above_hull_meV_per_atom": 0, "band_gap_eV": 8.31, "magnetic_order": "none"}, "notes_on_the_results": {"notes": ["With 2% less and more volume (steps of 0.02 in ln V), and the shape and atoms relaxed, the pressure changes by +0.60 and −0.54 GPa, which is a bulk modulus of 28.6 GPa. Each 1% of volume changes a by 0.36%, b by 0.31% and c by 0.33%, and the angles too.", "The r²SCAN gap changes by +92 meV when squeezed and by −90 meV when stretched, so dE/d ln V is −4.55 eV and dE/dP is 159.0 meV per GPa.", "The least direct gap changes by +106 meV when squeezed and by −104 meV when stretched, so its dE/d ln V is −5.27 eV and its dE/dP is 184.1 meV per GPa.", "Its elastic constants didn't settle whether the structure is mechanically stable, and these results are for it with its symmetry kept."]}, "run_times": {"this_property": ["r²SCAN relaxation in a fixed cell, 7 runs (48 atoms, 72 k-points): from 23 s (1 step) to 82 s (6 steps) on 16 vCPUs, summing to 5.6 min.", "r²SCAN single point with band energies, 3 runs (48 atoms, 16 k-points, bands at 36 k-points): 12 to 23 s each on 16 vCPUs, summing to 56 s.", "Together these used 1.7 vCPU-hours."]}}